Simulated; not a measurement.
{"formula": "BaBiSbO6", "space_group": "P-31c", "property": "point defect", "of": {"defect": "F on O's site"}, "method": {"name": "HSE06 supercell at one k-point, with the atoms held where r²SCAN left them after a search in PBEsol, and corrected for its size", "program": "VASP 6.6.1, with our DFT code for the band gap and the permittivities, and pydefect 0.10.1 for the correction"}, "notes": ["Charges from +1 to −1 were calculated, in a supercell of 54 atoms whose images lie 9.5 Å apart. There, at one mean-value k-point, away from Γ, VASP relaxed eleven defect structures with PBEsol, and then, with r²SCAN, the best at each charge that the defect held. A relaxation stops, often at its first step in the second functional, once it is predicted to gain under 4 meV more in the first or 8 meV in the second, and that gain is counted. One that runs out of steps may have up to 50 meV left. The size correction (after Kumagai and Oba) uses a static permittivity of 8.1 to 11.6 by axis.", "Only the nearest neighbours are listed, so longer bonds may be left out.", "The remaining notes are on the crystal's structure and ground state.", "The gap in r²SCAN is typically 20 to 30% too narrow, by our tests."], "caution": "Some of these results are doubtful; see the notes after them.", "structure": {"cell": {"a": 5.469, "c": 11.574}, "sites": [["Ba", "2b", 0, 0, 0], ["Bi", "2c", "1/3", "2/3", 0.25], ["Sb", "2d", "2/3", "1/3", 0.25], ["O", "12i", 0.0149, 0.39, 0.6507]], "relaxed_in": "r²SCAN", "starting_structure": "a calculated one from the Alexandria database"}, "values": {"host_band_gap_eV": 3.36, "stable_charges": [1, 0, -1], "further_charges_may_be_stable": true, "transition_levels": [{"charges": "+1/0", "above_valence_band_eV": 2.52, "below_conduction_band_eV": 0.84}, {"charges": "0/-1", "above_valence_band_eV": 2.84, "below_conduction_band_eV": 0.52}]}, "ground_state": {"method": "r²SCAN", "program": "our DFT code", "energy_above_hull_meV_per_atom": 3, "magnetic_order": "none"}, "notes_on_the_results": {"notes": ["VASP then ran HSE06 on three of the defect's structures and on the perfect cell, with the atoms held. Those are the states that were stable in r²SCAN or might become so, and the hybrid hasn't tested any other charge. The valence-band top is the perfect cell's highest level, moved by r²SCAN's step from its k-point to the true top, and the gap of 3.4 eV is HSE06's by our DFT code. These values leave out spin–orbit coupling, which widens the ground state's gap by 0.03 eV.", "As the Fermi level rises through the gap, the defect's charge goes from +1 to 0, then −1. (+1/0) lies 2.52 eV above the valence-band top and 0.84 eV below the conduction-band bottom. (0/−1) lies 2.84 eV above the valence-band top and 0.52 eV below the conduction-band bottom.", "Counting from the valence-band top, the study from r²SCAN's energies, in the same gap, has (+1/0) at 2.00 eV. That study's energy at a charge of 0 isn't plain r²SCAN's, whose self-interaction tends to spread a carrier. The trapped electron's energy is taken from its orbital, as calculated in the same structure without that carrier. Not all of that study's levels are settled.", "At a charge of +1, it has 1 Sb at 2.12 Å, 1 Bi at 2.31 Å and 1 Ba at 2.80 Å, where O had 1 Sb at 2.00 Å, 1 Bi at 2.11 Å and 1 Ba at 2.72 Å. At a charge of 0, with one unpaired electron and 85% of the atoms' spin on four O and one Bi, it has 1 Sb at 2.07 Å, 1 Bi at 2.48 Å and 1 Ba at 2.74 Å, where O had 1 Sb at 2.00 Å, 1 Bi at 2.11 Å and 1 Ba at 2.72 Å, and lies 0.3 Å off the site. At a charge of −1, it has 1 Sb at 2.06 Å, 1 Bi at 2.59 Å and 1 Ba at 2.70 Å, where O had 1 Sb at 2.00 Å, 1 Bi at 2.11 Å and 1 Ba at 2.72 Å, and lies 0.5 Å off the site.", "With self-interaction taken out, the study in r²SCAN traps an electron 1.36 eV from the conduction-band bottom, at a charge of 0. Methods can differ by half an eV or more on such a carrier, even on one structure.", "No starting structure put a second electron into the first one's distortion, so a state with two may lie lower than any here, which would deepen its level or add one.", "In the study in r²SCAN, the last electron at a charge of −1 is bound hardly more deeply, if at all, than one that traps itself in the perfect crystal, which gains 0.37 eV with its self-interaction avoided. So it may belong or pass to the host, and that charge may not be stable. In such a compound of Bi, HSE06's gap may be too wide as well as too narrow, and the levels' depths err with it."], "on_the_method": {"known_error": "Twenty donors' levels were 0.13 eV from measured ones on average, but the eight deeper than 0.1 eV were 0.3 off and the worst 1.2."}}, "run_times": {"this_property": ["Our DFT code, r²SCAN single point (18 atoms, 48 k-points): 9 s on 4 vCPUs (AMD EPYC).", "Our DFT code, HSE06 single point with band energies (18 atoms, 48 k-points, bands at 1 k-point): 61 s on 16 vCPUs (AMD EPYC).", "Our DFT code, r²SCAN single point with band energies (18 atoms, 75 k-points, bands at 4 k-points): 12 s on 4 vCPUs (AMD EPYC).", "Our DFT code, r²SCAN DFPT Γ-point phonons, permittivity and Born charges with their ground state (18 atoms, 75 k-points, further k-points of its own for the field's response): 55 s on 16 vCPUs (AMD EPYC).", "pydefect, finite-size charge corrections, 16 runs: 2 to 3 s each on 4 vCPUs, summing to 43 s.", "Its runs, timed or not, include those on the perfect crystal, and the semilocal search for the defect's structures."]}}